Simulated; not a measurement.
{"formula": "SrBi2SnS6", "space_group": "R3", "property": "surface energy and band edges", "of": {"face": "(0 1 -1 2)", "terminations": ["2 S, with Sr at 0.39 Å beneath it as cut", "S, with S at 0.39 Å and Bi at 0.67 Å beneath it as cut"]}, "method": {"name": "r²SCAN+rVV10 on a slab", "program": "dft"}, "notes": ["The cut breaks 3.9 Bi–S (2.77 to 2.85 Å), 1.9 Sn–S (2.56 Å) and 1.9 Sr–S (2.87 Å) bonds per nm², for the two new faces together.", "The slab's two sides differ, so its energy and stress are their means, and any pair of numbers is in the order of the terminations.", "The slab is bare and stoichiometric. A learned potential (PET-OMat) chose its cut.", "The values leave out spin–orbit coupling.", "The remaining notes are on the crystal's structure and ground state.", "Without spin–orbit coupling, the gap in r²SCAN+rVV10 of a compound of Pb, Bi or Po can be far wider than the real one, as it is in PbTe and Bi₂Te₃.", "With spin–orbit coupling a gap in r²SCAN+rVV10 is usually too narrow, so it needn't be nearer the real one than the gap without."], "caution": "Some of these results are doubtful; see the notes after them.", "structure": {"cell": {"a": 7.027, "c": 18.532}, "sites": [["Sr", "3a", 0, 0, 0], ["Bi", "3a", 0, 0, 0.2047], ["Bi", "3a", 0, 0, 0.7132], ["Sn", "3a", 0, 0, 0.5136], ["S", "9b", 0.0382, 0.3371, 0.1102], ["S", "9b", 0.0629, 0.6836, 0.272]], "relaxed_in": "r²SCAN+rVV10", "starting_structure": "a calculated one from the Alexandria database", "slab": {"atoms": 40, "thickness_A": 20.3, "surface_cell": {"a": 7.03, "b": 7.39, "gamma": 90.0}}}, "values": {"mean_surface_energy_J_per_m2": null, "ionisation_energy_eV": null, "electron_affinity_eV": null}, "ground_state": {"method": "r²SCAN+rVV10", "program": "dft", "energy_above_hull_meV_per_atom": 90, "magnetic_order": "none"}, "notes_on_the_results": {"notes": ["As cut, the slab has an electric field inside, from a polar cut or from charge that passes between its sides, and it wasn't relaxed. Another termination of this face needn't have one. Such a field tilts a slab's levels, and makes its energy depend on its thickness. So its figures are unreliable, and none is given as a value."], "on_the_method": {"known_error": "None applies, since it gives no value."}}, "run_times": {"this_property": ["The learned potential PET-OMat, first guess at the structure, which DFT may not use (10 atoms): 10 s on 4 vCPUs (Intel Xeon).", "The learned potential PET-OMat, screening and relaxations of candidate slabs, 5 runs (at most 128 atoms): from 67 s (1 face) to 9.4 min (14 faces) on 16 vCPUs (AMD EPYC), summing to 16 min.", "r²SCAN+rVV10 single point, 28 runs: from 6 s (20 atoms, 30 k-points) to 4.4 min (120 atoms, 20 k-points, cell with vacuum) on 16 vCPUs, summing to 35 min.", "r²SCAN+rVV10 single point, 5 runs (10 atoms): from 14 s (45 k-points) to 20 s (36 k-points) on 4 vCPUs (Intel Xeon), summing to 78 s.", "r²SCAN+rVV10 relaxation in a fixed cell, 6 runs (cell with vacuum): from 15 s (30 atoms, 9 k-points, 6 steps) to 3.2 min (80 atoms, 15 k-points, 9 steps) on 16 vCPUs (AMD EPYC), summing to 7.7 min.", "r²SCAN+rVV10 single point with band energies (40 atoms, 64 k-points, bands at 8 k-points, cell with vacuum): 64 s on 16 vCPUs (Intel Xeon).", "r²SCAN+rVV10 single point with band energies, 2 runs (10 atoms, bands at 1 k-point): 14 s (3×3×3 k-mesh) and 19 s (4×4×4 k-mesh) on 4 vCPUs (Intel Xeon).", "HSE06 single point with band energies (10 atoms, 4×4×4 k-mesh, bands at 2 k-points): 37 s on 16 vCPUs (AMD EPYC).", "HSE06 single point, 2 runs (cell with vacuum): 41 s (30 atoms, 9 k-points) and 4.4 min (60 atoms, 6 k-points) on 16 vCPUs (AMD EPYC).", "Together these used 18 vCPU-hours.", "These runs were for 8 cuts of its faces together."]}}